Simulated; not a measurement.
{"formula": "MgHf5Ir6", "space_group": "Immm", "property": "electric field gradients and quadrupole couplings", "method": {"name": "r²SCAN", "program": "dft", "known_error": "These runs use's own PAW data, which differ from the ground state's."}, "notes": ["The gradients are for atoms at rest. Vzz is the tensor's principal value of largest size. A coupling is the size of eQVzz/h, for the isotope's tabulated quadrupole moment Q (Stone, IAEA, INDC(NDS)-0833, 2021). A site's number counts its element's sites in the structure's order.", "Spin–orbit coupling is left out, which can move the gradients at and beside Hf and Ir. In our tests it moved some heavy elements' by next to nothing, and Bi's in Bi₂Se₃ by over half."], "caution": "Some of these results are doubtful; see the notes after them.", "values": {"sites": {"Mg": {"Vzz_1e21_V_per_m2": 0.25, "asymmetry": 0.52, "isotope": "25Mg", "quadrupole_coupling_size_MHz": 1.18, "highest_NQR_line_MHz": 0.339}, "Hf1": {"Vzz_1e21_V_per_m2": -5.34, "asymmetry": 0.17, "isotope": "177Hf", "quadrupole_coupling_size_MHz": 436, "highest_NQR_line_MHz": 93.0}, "Hf2": {"Vzz_1e21_V_per_m2": -2.96, "asymmetry": 0.35, "isotope": "177Hf", "quadrupole_coupling_size_MHz": 241, "highest_NQR_line_MHz": 51.1}, "Hf3": {"Vzz_1e21_V_per_m2": -3.77, "asymmetry": 0.82, "isotope": "177Hf", "quadrupole_coupling_size_MHz": 307, "highest_NQR_line_MHz": 61.1}, "Ir1": {"Vzz_1e21_V_per_m2": 1.83, "asymmetry": 0.95, "Vzz_axis": "along b", "isotope": "191Ir", "quadrupole_coupling_size_MHz": 36.2, "highest_NQR_line_MHz": 20.6}, "Ir2": {"Vzz_1e21_V_per_m2": 2.49, "asymmetry": 0.49, "Vzz_axis": "at 25° to its shortest bond (to Hf)", "isotope": "191Ir", "quadrupole_coupling_size_MHz": 49.2, "highest_NQR_line_MHz": 25.6}}}, "structure": {"cell": {"a": 4.365, "b": 7.118, "c": 13.107}, "sites": [["Mg", "2a", 0, 0, 0], ["Hf", "2d", 0.5, 0, 0.5], ["Hf", "4i", 0, 0, 0.3311], ["Hf", "4j", 0.5, 0, 0.1589], ["Ir", "4h", 0, 0.2443, 0.5], ["Ir", "8l", 0, 0.2522, 0.168]], "relaxed_in": "r²SCAN", "starting_structure": "a calculated one from the Alexandria database"}, "ground_state": {"method": "r²SCAN", "program": "dft", "energy_above_hull_meV_per_atom": 58, "magnetic_order": "none"}, "notes_on_the_results": {"notes": ["At Ir1, a coarser mesh of k-points changes the gradient by 22%.", "At Ir2, a coarser mesh of k-points changes the gradient by 19%.", "By Löwdin's projections in the DFT code, Ir1's d orbitals hold 8.08 electrons, and dxy + dx²−y² − (dxz + dyz)/2 − dz² is −0.12, with z along the axis of Vzz; Ir2's d orbitals hold 8.03 electrons, and dxy + dx²−y² − (dxz + dyz)/2 − dz² is −0.05, with z along the axis of Vzz. These counts move charge from anions to cations, so they compare only between sites with like neighbours, and to about 0.03 electron. A positive imbalance makes Vzz more positive, but uneven p orbitals, which aren't counted, often outweigh it.", "The gradient at Ir1 and Ir2 is less sure than the known error says.", "At Mg, Hf1, Hf2 and Hf3, a coarser mesh of k-points may change the gradient by up to a quarter, or by 0.04 × 10²¹ V/m² where it is small.", "Where the asymmetry is near 1, Vzz's sign and axis say little."]}, "run_times": {"this_property": ["r²SCAN single point with electric field gradients (12 atoms, 960 k-points): 3.0 min on 4 vCPUs (Intel Xeon).", "r²SCAN single point with electric field gradients on a coarser k-mesh as a check (12 atoms, 480 k-points): 50 s on 4 vCPUs (Intel Xeon).", "r²SCAN single point (12 atoms, 480 k-points): 33 s on 16 vCPUs (Intel Xeon).", "Together these used 24 vCPU-minutes."]}}